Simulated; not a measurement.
{"formula": "Ce2CuMnS5", "space_group": "Cmc2_1", "property": "electric field gradients and quadrupole couplings", "method": {"name": "r²SCAN", "program": "dft", "known_error": "In our tests on 74 crystals, none a known magnet or with a U, 83 quadrupole couplings lay typically 10% from the measured ones, but small ones can be far off, and in four salts with nearly degenerate d orbitals Fe's Mössbauer splittings were mostly 1.6 to 3 times too large."}, "notes": ["The gradients are for atoms at rest. Vzz is the tensor's principal value of largest size. A coupling is the size of eQVzz/h, for the isotope's tabulated quadrupole moment Q (Stone, IAEA, INDC(NDS)-0833, 2021). A site's number counts its element's sites in the structure's order.", "Spin–orbit coupling is left out, which can move the gradients at and beside Ce. In our tests it moved some heavy elements' by next to nothing, and Bi's in Bi₂Se₃ by over half.", "The gradients are those of the magnetic state, whose order, uneven filling of the orbitals or slight distortion can give a site a gradient or an asymmetry that the structure's symmetry forbids. Where it makes a site's atoms differ, the largest is given. An NQR line leaves out the hyperfine field of that order, which would split it.", "The remaining notes are on the crystal's structure and ground state.", "r²SCAN leaves the 4f electron of trivalent Ce at the Fermi level, which can make an insulator a metal. A partly filled 4f shell has several states in r²SCAN, and a calculation can end in one that is up to 0.1 eV per atom above the lowest.", "Without a U, r²SCAN can turn an insulating sulfide or selenide with moments into a metal, as r²SCAN did GaV₄S₈ in our tests, though most such metals had no gap in HSE06 either.", "r²SCAN can give a metal moments that are too large, or that the real one lacks, and can choose the wrong order."], "caution": "Some of these results are doubtful; see the notes after them.", "values": {"sites": {"Ce1": {"Vzz_1e21_V_per_m2": null}, "Ce2": {"Vzz_1e21_V_per_m2": null}, "Cu": {"Vzz_1e21_V_per_m2": 3.09, "asymmetry": 0.18, "Vzz_axis": "towards a neighbouring S", "isotope": "63Cu", "quadrupole_coupling_size_MHz": 16.4, "highest_NQR_line_MHz": 8.26}, "Mn": {"Vzz_1e21_V_per_m2": -2.7, "asymmetry": 0.27, "isotope": "55Mn", "quadrupole_coupling_size_MHz": 21.5, "highest_NQR_line_MHz": 6.37}, "S1": {"Vzz_1e21_V_per_m2": -1.36, "asymmetry": 0.64, "isotope": "33S", "quadrupole_coupling_size_MHz": 2.29, "highest_NQR_line_MHz": 1.22}, "S2": {"Vzz_1e21_V_per_m2": -3.15, "asymmetry": 0.94, "isotope": "33S", "quadrupole_coupling_size_MHz": 5.29, "highest_NQR_line_MHz": 3.01}, "S3": {"Vzz_1e21_V_per_m2": -2.64, "asymmetry": 0.5, "isotope": "33S", "quadrupole_coupling_size_MHz": 4.43, "highest_NQR_line_MHz": 2.3}, "S4": {"Vzz_1e21_V_per_m2": 0.99, "asymmetry": 0.23, "isotope": "33S", "quadrupole_coupling_size_MHz": 1.66, "highest_NQR_line_MHz": 0.837}, "S5": {"Vzz_1e21_V_per_m2": 1.12, "asymmetry": 0.21, "isotope": "33S", "quadrupole_coupling_size_MHz": 1.88, "highest_NQR_line_MHz": 0.947}}}, "structure": {"cell": {"a": 3.871, "b": 16.39, "c": 11.324}, "sites": [["Ce", "4a", 0, 0.1121, 0], ["Ce", "4a", 0, 0.1299, 0.3857], ["Cu", "4a", 0, 0.4399, 0.2385], ["Mn", "4a", 0, 0.197, 0.68], ["S", "4a", 0, 0.0488, 0.6356], ["S", "4a", 0, 0.2887, 0.0274], ["S", "4a", 0, 0.3096, 0.3359], ["S", "4a", 0, 0.3506, 0.6894], ["S", "4a", 0, 0.4966, 0.9143]], "relaxed_in": "r²SCAN", "starting_structure": "a calculated one from the Alexandria database"}, "ground_state": {"method": "r²SCAN", "program": "dft", "energy_above_hull_meV_per_atom": 36, "magnetic_order": "ferromagnetic"}, "notes_on_the_results": {"notes": ["In 10²¹ V/m², Vzz comes out as +7.37 (asymmetry 0.01) at Ce1 and −8.34 (asymmetry 0.45) at Ce2. That isn't given as a value, since the f shell may be partly filled, and this calculation can't be relied on for which of its orbitals are filled.", "By Löwdin's projections, Cu's d orbitals hold 9.68 electrons, and dxy + dx²−y² − (dxz + dyz)/2 − dz² is −0.03, with z along the axis of Vzz. These counts move charge from anions to cations, so they compare only between sites with like neighbours, and to about 0.03 electron. A positive imbalance makes Vzz more positive, but uneven p orbitals, which aren't counted, often outweigh it.", "At Mn, S1, S2, S3, S4 and S5, a coarser mesh of k-points may change the gradient by up to a quarter, or by 0.04 × 10²¹ V/m² where it is small.", "Where the asymmetry is near 1, Vzz's sign and axis say little."]}, "run_times": {"this_property": ["r²SCAN single point with electric field gradients (36 atoms, 144 k-points, spin-polarised): 68 min on 16 vCPUs (Intel Xeon).", "r²SCAN single point with electric field gradients (36 atoms, 72 k-points, spin-polarised): 79 min on 32 vCPUs (Intel Xeon).", "r²SCAN single point with electric field gradients, with its SCF unconverged, 2 runs (36 atoms, 72 k-points, spin-polarised): 38 to 64 min each on 16 vCPUs (Intel Xeon).", "r²SCAN single point, with its SCF unconverged (36 atoms, 160 k-points, spin-polarised): 83 min on 16 vCPUs (Intel Xeon).", "r²SCAN single point (36 atoms, 160 k-points, spin-polarised): 2.7 h on 32 vCPUs (Intel Xeon).", "Together these used 197 vCPU-hours."]}}